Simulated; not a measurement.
{"property": "adsorption energy", "adsorbate": "SiF4", "adsorbate_name": "silicon tetrafluoride", "adsorbate_formula": "F4Si", "surface": "θ-TaN(0001), with a full layer of NH in the places of the next N", "series": ["Adsorption of the compounds SiX4 on θ-TaN(0001), with a full layer of NH in the places of the next N, changing the ligands", "Adsorption of SiF4 on NHx-ended nitrides, changing the nitride"], "definition": "The energy of the slab with one adsorbate, less those of the relaxed clean slab and the free adsorbate, so that a negative one means binding. It has no zero-point, thermal or spin–orbit term.", "method": "Plane-wave PAW DFT, with a dipole correction and Gaussian smearing of 0.2 eV, extrapolated to none. r²SCAN+rVV10 relaxed the slabs at a cutoff of 570 eV with a shifted 2×2 mesh, and their energies are single points with a shifted 3×3 mesh. rev-vdW-DF2 and vdW-DF2 each relaxed the lowest structure and its references again, with no search of its own (so a looser form may be lower in it) and with the slab scaled to its own lattice, at 510 eV (570 for vdW-DF2). The free adsorbate is in a box, at Γ with 0.01 eV of smearing. The DFT code's cutoffs are the middle of a smooth edge, and its single points have its search for lower electronic states. The slab's runs have no spin.", "slab": "The slab was cut from the bulk crystal, with 7 atomic layers, and Ta outermost on both sides. The lowest 3 are held at the bulk's places. Its cell has 48 Ta, 48 N and 12 H, and one adsorbate on one side, which is 1.12 per nm².", "search": "The learned potential PET-MAD with D3 and another learned potential proposed poses from 208 starts and 48 further moves. DFT took a few steps in 10 trials, and went on to relax 3. The search was for the whole molecule, and didn't look for its reactions, whose products may lie much lower. Starts were put in contact, so a barrier may lie between the gas and a structure here.", "known_errors": "This sort of face wasn't checked against measurements. On others r²SCAN+rVV10 mostly bound small adsorbates too strongly, with mean errors of 23% for atoms, radicals and CO on bare metals, 31% for other molecules there and 41% on bare conducting compounds. Against the RPA on its own structures, on Cu, Ru, Mo and TiN, r²SCAN+rVV10 bound molecules more strongly by 0.42 eV on average (44%, in 38 cases), and atoms and radicals by 0.45 eV (12%, in 17). rev-vdW-DF2 did so by 21% and 13%. In 70 random cases, two searches that were at least as thorough as this one differed by over 0.05 eV in five (by up to 1.2 eV, or about 50%), and in a sixth only one of them found a minimum with the molecule whole. So a lower structure is missed in a few per cent or more. In 25 cases, 1.3 to 2 times the area moved the energy by 0.02 eV on average (1%), and 0.19 at most. On ten metallic faces two more held layers moved CO's and O's energies by 0.06 eV on average (2%), and by 0.13 at most.", "notes": ["θ-TaN has the structure of WC, and isn't the usual hexagonal phase, ε. Barrier films are mostly cubic or amorphous. The full, ordered layer is an idealised ending."], "adsorption_energy_eV": {"r²SCAN+rVV10": -0.27, "rev-vdW-DF2": -0.19, "vdW-DF2": -0.23}, "agreement": "The 3 functionals agree on the sign. They span 0.08 eV, or 30% of r²SCAN+rVV10's value.", "in_r²SCAN+rVV10": {"geometry": {"about": "A bond here is a distance within 0.4 Å of the sum of two covalent radii, or 0.3 Å with H.", "binding": "No atom of it is within bonding distance of the surface, and it has no ordinary hydrogen bond.", "pair_that_comes_nearest_to_a_bond_ang": {"adsorbate Si to surface H": 3.04}, "height_of_its_lowest_F_over_the_outermost_N_ang": 2.98, "its_most_changed_bonds_free_and_adsorbed_ang": {"Si–F": [[1.559, 1.561], [1.559, 1.561], [1.559, 1.561], [1.559, 1.56]]}, "largest_move_in_the_slab_but_for_H_ang": {"Ta": 0.01}, "shortest_distance_to_its_periodic_images_ang": 8.04}, "parts_of_the_energy_eV": {"straining_the_slab": 0.01, "straining_the_adsorbate": 0.0, "joining_the_two_in_those_shapes": -0.28}, "rVV10's_term_within_the_whole_eV": -0.2, "bader_charges_e": {"net_on_the_adsorbate's_atoms": -0.03}, "dipole_of_the_free_adsorbate_debye": 0.0, "work_function_clean_and_covered_eV": [2.97, 3.02], "vibrations": {"about": "Harmonic and unscaled. The slab is fixed. Modes against the surface are rough, and those under 100 cm⁻¹ aren't listed.", "free_per_cm": [1028, 1026, 1025, 790, 381, 380, 380, 260, 259], "adsorbed_per_cm": [1021, 1018, 1018, 786, 377, 377, 372, 259, 259], "change_of_zero_point_energy_on_adsorption_eV": 0.01}, "other_relaxed_structures": [{"binding": "Its Si is bonded to 1 N of the surface. It accepts 4 hydrogen bonds. Within the slab 1 Ta–H bond formed.", "closest_bonds": ["adsorbate Si (which had bonds to 4 F) to surface N (which had bonds to 1 H and 3 Ta), 1.82 Å"], "energy_from_the_same_zero_eV": 0.03}], "structure": {"about": "In Å, from the slab's nearest atom, with z along the outward normal.", "cell_ang": [[10.15, 0.0, 0.0], [-5.075, 8.79, 0.0], [0.0, 0.0, 28.0]], "adsorbate": ["Si 1.76 -0.01 2.48", "F 1.76 -0.01 4.04", "F 1.02 1.27 1.97", "F 3.24 0.00 1.97", "F 1.03 -1.28 1.97"], "nearest_atoms_of_the_slab": ["H 0.00 0.00 0.00", "H 2.65 -1.53 0.00", "H 2.65 1.53 0.00", "H 0.08 -2.92 0.00", "H 0.08 2.92 0.00", "H 5.14 0.00 0.00", "N 2.61 -1.48 -1.01", "N 0.07 -0.01 -1.01", "N 2.61 1.47 -1.01", "N 0.07 -2.94 -1.01", "N 0.07 2.93 -1.01", "N 5.15 0.00 -1.01"]}}, "as_the_other_functionals_relaxed_it": {"rev-vdW-DF2": {"lattice_longer_by_percent": 0.3, "distance_from_its_Si_to_H_ang": 3.19}, "vdW-DF2": {"lattice_longer_by_percent": 2.7, "distance_from_its_Si_to_H_ang": 3.18}}, "orbital_levels_from_the_vacuum_eV": {"about": "An empty level within 1.2 eV of the vacuum is left out.", "r²SCAN+rVV10": {"free_adsorbate": {"highest_filled": -11.15}}}, "runs_below": "They are those on the slab with its adsorbate, and any that ran out of memory. The references' had like inputs, and are left out with their warnings. The first steps were stopped after six on purpose, which the DFT code can call a failure.", "run_times": ["relaxations with a learned potential, and not DFT (113 atoms): 24 s on one shared H100.", "search for poses with the learned potential PET-MAD-S 1.6.0 and D3 (113 atoms): 747 s on 16 vCPUs (Intel Xeon).", "r²SCAN+rVV10 first steps from several poses in the DFT code, 3 runs (113 atoms): 717 to 1,535 s each on 8 vCPUs (AMD EPYC, Intel Xeon).", "r²SCAN+rVV10 relaxation (113 atoms): 342 s on 8 vCPUs (Intel Xeon).", "r²SCAN+rVV10 forces at displaced structures, for vibrations, in the DFT code (113 atoms): 3,060 s on 8 vCPUs (AMD EPYC).", "run in the DFT code that needed more memory, 2 runs: 1,082 to 1,428 s each on 8 vCPUs (AMD EPYC, Intel Xeon).", "r²SCAN+rVV10 single point (113 atoms): 560 s on 16 vCPUs (Intel Xeon).", "r²SCAN+rVV10 single point, 2 runs (113 atoms): 1,269 to 1,645 s each on 8 vCPUs (Intel Xeon).", "rev-vdW-DF2 relaxation (113 atoms): 422 s on 8 vCPUs (Intel Xeon).", "rev-vdW-DF2 single point (113 atoms): 115 s on 8 vCPUs (AMD EPYC).", "vdW-DF2 relaxation (113 atoms): 382 s on 8 vCPUs (Intel Xeon).", "vdW-DF2 single point (113 atoms): 332 s on 8 vCPUs (Intel Xeon)."]}